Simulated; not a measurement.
{"formula": "Nb2Mn3Ir", "space_group": "C2", "property": "magnetic ground state among collinear orders", "method": {"name": "r²SCAN", "program": "dft", "known_error": "On metals of V to Ni other than oxides and halides in our tests, it told rightly whether a magnet has a net moment or is an antiferromagnet in 82 of 96, made strong magnets' net moments 14% too large on average, and gave moments to 13 of 22 that have no magnetic order. Its competing phases and elements may have used any of our builds. Put on one zero, their energies agreed within 0.13 meV per atom in nine of ten, but about one magnetic run in fifty ended in another state."}, "notes": ["The moments are spins alone, and a site's is that within a sphere whose radius is about 0.4 of its atom's shortest bond.", "A label such as Mn2 counts that element's sites, in the structure's order.", "Plain r²SCAN's moments in the antiferromagnetic metals that we tested were about right where the measured ones are large, but 1 to 2 μB too high where those are about 2 μB or less. Plain r²SCAN also gives moments, small or large, to many metals that have no magnetic order.", "r²SCAN's large moments on Mn made several metals' volumes over 5% too large in our tests."], "caution": "Some of these results are doubtful; see the notes after them.", "structure": {"cell": {"a": 8.683, "b": 4.967, "c": 5.067, "beta": 124.52}, "sites": [["Nb", "4c", 0.1226, 0, 0.3719], ["Mn", "2a", 0, 0.507, 0], ["Mn", "4c", 0.2438, 0.2713, 0.0005], ["Ir", "2b", 0, 0.5237, 0.5]], "relaxed_in": "r²SCAN", "starting_structure": "a calculated one from the Alexandria database"}, "values": {"magnetic_order": "antiferromagnetic", "kind_of_order_is_decided_in_this_method": true, "net_moment_μB_per_formula_unit": 0.0, "site_moments_μB": {"Mn2": [3.07, -3.07], "Mn1": [3.07, -3.07]}, "with_spin_orbit": {"sizes_of_spin_moments_μB": {"Mn": 3.06}}, "without_it_on_the_same_k_points": {"sizes_of_spin_moments_μB": {"Mn": 3.07}}, "list_of_orders": [{"order": "spins opposed in 2/3 of the Mn–Mn pairs at 2.52 Å and 2/3 at 4.37 Å", "energy_meV_per_magnetic_atom": -64}, {"order": "the ground state's order (spins opposed in 2/3 of the Mn–Mn pairs at 2.52 Å and half at 4.37 Å)", "energy_meV_per_magnetic_atom": -53}, {"order": "spins opposed in none of the Mn–Mn pairs at 2.52 Å and half at 4.37 Å", "energy_meV_per_magnetic_atom": -44}, {"order": "spins opposed in 2/3 of the Mn–Mn pairs at 2.52 Å and 1/3 at 4.37 Å", "energy_meV_per_magnetic_atom": -40}, {"order": "parallel spins on Mn with Nb opposed", "energy_meV_per_magnetic_atom": 0}]}, "ground_state": {"method": "r²SCAN", "program": "dft", "energy_above_hull_meV_per_atom": 29}, "notes_on_the_results": {"notes": ["The values with spin–orbit coupling rest on a further run, with no atom moved and the spins started at 59° to c. All the others leave it out.", "By their coarse meshes of k-points, the list's energies can be several meV off.", "The crystal's relaxation began in space group C2/m with 6 atoms in the primitive cell, and didn't keep that symmetry.", "Another structure of this formula, one from Alexandria in space group P6_3/mmc, lies 24 meV per atom below the crystal.", "Spins are opposed in all of the Mn1–Mn2 pairs at 2.42 Å and in all of the Mn2–Mn2 pairs at 2.49 Å.", "This is the lowest state found from nine collinear starts. The list's distances and energies, per Mn, are from rougher runs with fewer k-points, on the structure relaxed from parallel spins. With the two compared states relaxed and with the full k-points, this state lies 99 meV per Mn below the state whose large Mn spins are parallel. The order that is lowest in the list ends 11.9 meV per Mn above this one. The list leaves out further states, from −26 up.", "By our own fit to the orders' energies, the couplings compete. So a non-collinear order, which this search leaves out, may be lower.", "The starting and relaxed structures are both distorted forms of one more symmetric crystal, but about different axes of it. The given structure, and any values by direction, are those of one domain of that distortion. A mixture of domains, or warmth, could average the distortion out."]}}